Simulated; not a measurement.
{"formula": "Cs2LiPuCl6", "space_group": "Fm-3m", "property": "Bader charges", "method": {"name": "r²SCAN+U (U = 1 eV on Pu), with Bader's analysis of the density", "program": "our DFT code", "known_error": "In our tests on over 100 crystals, our DFT code's and VASP's mean charges of an element differed by 0.01 e in the median, and by about 0.3 e at most, in perchlorates, where our DFT code's match a calculation with all the electrons."}, "notes": ["A Bader charge is not an oxidation state: in a salt it's usually smaller, and in an alloy it also counts how the atoms share the space.", "Our own script averages the atoms' charges, and gives any maximum of the density on a bond between two like atoms of a non-metal or metalloid to those atoms.", "The values leave out spin–orbit coupling.", "The remaining notes are on the crystal's structure and ground state.", "With spin–orbit coupling a gap in r²SCAN+U is usually too narrow, so it needn't be nearer the real one than the gap without.", "r²SCAN+U can choose the wrong magnetic order, or give one to a crystal that really has none."], "caution": "The crystal's structure or ground state is in some doubt; see the notes after the results.", "structure": {"cell": {"a": 10.631}, "sites": [["Cs", "8c", 0.25, 0.25, 0.25], ["Li", "4a", 0, 0, 0], ["Pu", "4b", 0.5, 0.5, 0.5], ["Cl", "24e", 0.2444, 0, 0]], "relaxed_in": "r²SCAN+U (U = 1 eV on Pu)", "starting_structure": "a calculated one from the Alexandria database"}, "values": {"mean_charges_e": {"Cs": 0.88, "Li": 0.92, "Pu": 2.04, "Cl": -0.79}, "mean_basin_volumes_Å3": {"Cs": 38.3, "Li": 3.8, "Pu": 19.9, "Cl": 33.3}}, "ground_state": {"method": "r²SCAN+U", "program": "our DFT code", "energy_above_hull_meV_per_atom": 0, "magnetic_order": "ferromagnetic", "kind_of_order_is_decided_in_this_method": false}, "notes_on_the_results": {"notes": ["The remaining notes are on the crystal's structure and ground state.", "The ground state's moments on plutonium are the spins alone, without the orbital moments that spin–orbit coupling brings. The real moments on plutonium, and their order, may be quite different, or they may vanish.", "The magnetic order is undecided, since the lowest states are too close to rank with confidence. The spins lie 7.5 Å or more apart and hardly couple, so they would be paramagnetic at all but the lowest temperatures.", "An order of the f orbitals shifts atoms by up to 0.02 Å, which is averaged out in the structure that is given."]}, "run_times": {"this_property": ["Our DFT code, r²SCAN+U single point with Bader charges (10 atoms, 128 k-points, spin-polarised): 95 s on 4 vCPUs (Intel Xeon)."]}}